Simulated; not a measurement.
{"formula": "Ti4Cu2O", "space_group": "Fd-3m", "property": "pair of antisites", "of": {"defect": "Cu and Ti on each other's sites", "charge": 0}, "method": {"name": "r²SCAN supercell, relaxed in a fixed cell", "program": "dft", "known_error": "It wasn't checked against measurement; in seven tests a larger cell changed it by up to 0.34 eV, and may change it by more where the two atoms aren't neighbours or leave their sites."}, "notes": ["Those differ slightly, which adds to the error of any difference between the runs, and can by itself fail a check.", "Two nearby atoms of unlike elements, from among Cu and Ti, were exchanged in a ferromagnetic supercell of 56 atoms that repeats every 8.1 Å, and all atoms were relaxed in the fixed cell.", "An element's sites are numbered in the order in which the structure lists them.", "The remaining notes are on the crystal's structure and ground state.", "r²SCAN can give a metal moments that are too large, or that the real one lacks, and can choose the wrong order."], "caution": "The crystal's structure or ground state is in some doubt; see the notes after the results.", "structure": {"origin_choice": 2, "cell": {"a": 11.39}, "sites": [["Ti", "16c", 0, 0, 0], ["Ti", "48f", 0.4417, 0.125, 0.125], ["Cu", "32e", 0.2089, 0.2089, 0.2089], ["O", "16d", 0.5, 0.5, 0.5]], "relaxed_in": "r²SCAN", "starting_structure": "a measured one from the Crystallography Open Database"}, "values": {"energy_to_exchange_two_nearby_atoms_eV": 1.22}, "ground_state": {"method": "r²SCAN", "program": "dft", "energy_above_hull_meV_per_atom": 0, "magnetic_order": "ferromagnetic", "kind_of_order_is_decided_in_this_method": false}, "notes_on_the_results": {"notes": ["The cheapest pair is Cu–Ti1 (2.47 Å), whose exchange takes 1.22 eV.", "The mean distance to the atoms that were nearest to each site goes from 2.62 to 2.63 Å with Ti on Cu's site (4 Cu and 5 Ti, which end at 2.46 to 2.72 Å) and from 2.47 to 2.43 Å with Cu on Ti1's site (1 Ti and 5 Cu).", "It changes the crystal's net moment by −2.09 μB.", "A learned potential (PET-OMat) gave DFT its first guess, and found no other low minimum by pushing the atoms around this pair, leaving aside any in which it goes back. Further pairs were relaxed only with that potential, which puts Cu–Ti2 (2.68 Å) and Cu–Ti2 (2.98 Å) higher, though it can misrank them.", "The remaining notes are on the crystal's structure and ground state.", "The magnetic order is undecided, since the lowest states are too close to rank with confidence."]}, "run_times": {"this_property": ["The learned potential PET-OMat, relaxations of a supercell with an antisite pair (56 atoms, 3 defect positions): 26 s on 16 vCPUs (Intel Xeon).", "r²SCAN relaxation in a fixed cell, 2 runs (56 atoms, 25 k-points, spin-polarised, 4 steps): 2.8 to 4.9 min each on 16 vCPUs.", "r²SCAN single point, 4 runs (56 atoms, 25 k-points, spin-polarised): 2.7 to 3.0 min each on 16 vCPUs (AMD EPYC), summing to 11 min.", "r²SCAN single point (28 atoms, 50 k-points, spin-polarised): 38 s on 4 vCPUs (AMD EPYC).", "r²SCAN single point (28 atoms, 392 k-points, spin-polarised): 21 min on 16 vCPUs (AMD EPYC).", "r²SCAN single point (56 atoms, 196 k-points, spin-polarised): 54 min on 32 vCPUs (AMD EPYC).", "Together these used 40 vCPU-hours.", "Its runs, timed or not, include those on the perfect crystal."]}}